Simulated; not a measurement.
{"formula": "Ti2FeCoIr2Al2", "space_group": "P-4m2", "property": "magnetic ground state among collinear orders", "method": {"name": "r²SCAN", "program": "dft", "known_error": "On metals of V to Ni other than oxides and halides in our tests, it told rightly whether a magnet has a net moment or is an antiferromagnet in 82 of 96, made strong magnets' net moments 14% too large on average, and gave moments to 13 of 22 that have no magnetic order. Its competing phases and elements may have used any of our builds. Put on one zero, their energies agreed within 0.13 meV per atom in nine of ten, but about one magnetic run in fifty ended in another state."}, "notes": ["The moments are spins alone, and a site's is that within a sphere whose radius is about 0.4 of its atom's shortest bond.", "A label such as Ir1 counts that element's sites, in the structure's order.", "The values with spin–orbit coupling rest on a further run, with no atom moved and the spins started along c. All the others leave it out.", "Plain r²SCAN's moments in the antiferromagnetic metals that we tested were about right where the measured ones are large, but 1 to 2 μB too high where those are about 2 μB or less. Plain r²SCAN also gives moments, small or large, to many metals that have no magnetic order."], "caution": "Some of these results are doubtful; see the notes after them.", "values": {"magnetic_order": "antiferromagnetic", "kind_of_order_is_decided_in_this_method": true, "net_moment_μB_per_formula_unit": 0.0, "site_moments_μB": {"Co": [1.39, -1.39], "Ir1": [0.07, -0.07]}, "with_spin_orbit": {"sizes_of_spin_moments_μB": {"Co": 1.39}}, "without_it_on_the_same_k_points": {"sizes_of_spin_moments_μB": {"Co": 1.39}}, "list_of_orders": [{"order": "the ground state's order (spins opposed in all of the Co–Co pairs at 4.22 Å and none at 5.97 Å)", "energy_meV_per_magnetic_atom": -11.3}, {"order": "parallel spins", "energy_meV_per_magnetic_atom": 0}, {"order": "spins opposed in all of the Co–Co pairs at 4.22 Å and 1/3 at 5.97 Å", "energy_meV_per_magnetic_atom": 66}, {"order": "spins opposed in none of the Co–Co pairs at 4.22 Å and 1/3 at 5.97 Å", "energy_meV_per_magnetic_atom": 71}]}, "structure": {"cell": {"a": 4.219, "c": 5.972}, "sites": [["Ti", "2g", 0, 0.5, 0.2489], ["Fe", "1a", 0, 0, 0], ["Co", "1c", 0.5, 0.5, 0.5], ["Ir", "1b", 0.5, 0.5, 0], ["Ir", "1d", 0, 0, 0.5], ["Al", "2g", 0, 0.5, 0.7492]], "relaxed_in": "r²SCAN", "starting_structure": "a calculated one from the Open Quantum Materials Database"}, "ground_state": {"method": "r²SCAN", "program": "dft", "energy_above_hull_meV_per_atom": 0}, "notes_on_the_results": {"notes": ["By their coarse meshes of k-points, the list's energies can be several meV off.", "Spins are opposed in all of the Co–Co pairs at 4.22 Å and in none at 5.97 Å. The spins form alternating (110) layers, 3.0 Å apart.", "This is the lowest state found from 12 collinear starts. The list's distances and energies, per Co, are from rougher runs with fewer k-points, on the structure relaxed from parallel spins. With the full k-points, and relaxed only where that promised a gain, this state lies 10.8 meV per Co below parallel spins. Relaxing this order promised next to no gain, so its structure is the one to which the parallel start relaxed. The list leaves out further states, from +164 up."]}}